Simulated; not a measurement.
{"formula": "MgMnGaO4", "space_group": "P4_122", "property": "orbital make-up of the electronic states", "method": {"name": "r²SCAN+U (U = 1.7 eV on Mn), with Löwdin's projections of the states", "program": "our DFT code", "known_error": "In our tests on eleven compounds of Cr to Ni, VASP's U, which acts on other orbitals than our DFT code's, gave the d states 1 to 9 points more of the valence edge, in one made the lowest empty state another band's, and moved the d states' centre up by up to 0.4 eV and the anion's p down by up to 0.6 in the five where those were compared, while another choice of orbitals often changes a share by 10 to 60% of itself."}, "notes": ["Our DFT code projects the states on free atoms' orbitals, made orthogonal by Löwdin's method, and our own script averages over energy, so counts and shares are approximate.", "A shell's centre is the mean energy of the middle 80% of its filled states, over all its element's atoms, and its marks are the means around their 10% and 90% points. Its count includes its share of the bonds, so a formally empty shell has one too.", "What a shell has below the lowest energy that is counted, as in the 2s bands of N, O and F, is left out, so its count can be short.", "Energies are from the valence-band top, and states are counted down to −12 eV, or −17 for Ga 4s. A shell may have gaps between its marks, so its centre is a mean and needn't be a level. Weight in a distant band can pull a mark far out, and the centre too.", "The U lowers the filled states of the shell that it acts on and raises the empty ones, so these figures depend on its size.", "The shares of the highest filled and the lowest empty state are means over any states that are degenerate with them. Those within 0.3 eV can differ, since a flatter band nearby can outweigh that state.", "The rest of the states lies in shells that aren't named, such as most elements' outer s, or in no orbital, as between the atoms. Most metals' empty p shells aren't projected on, so their neighbours' counts and shares take in part of that weight.", "The remaining notes are on the crystal's structure and ground state.", "In our tests on oxides, the gap in r²SCAN with a U missed measured ones by 0.5 eV on average, and was about as often too wide as too narrow.", "r²SCAN+U can choose the wrong magnetic order, or give one to a crystal that really has none."], "caution": "The crystal's structure or ground state is in some doubt; see the notes after the results.", "values": {"filled_shells": {"Mn 3d": {"electrons_per_atom": 4.9, "centre_eV": -3.87, "lower_mark_eV": -6.1, "upper_mark_eV": -1.1}, "Ga 4s": {"electrons_per_atom": 0.5, "centre_eV": -6.88, "lower_mark_eV": -7.7, "upper_mark_eV": -4.5}, "Ga 4p": {"electrons_per_atom": 0.7, "centre_eV": -4.82, "lower_mark_eV": -6.3, "upper_mark_eV": -2.8}, "O 2p": {"electrons_per_atom": 5.2, "centre_eV": -3.63, "lower_mark_eV": -6.1, "upper_mark_eV": -1.9}}, "shares_within_0.3_eV_of_the_valence_band_top_percent": {"O 2p": 53, "Mn 3d": 41, "Ga 4p": 1, "the rest": 4}, "shares_within_0.3_eV_of_the_conduction_band_bottom_percent": {"Mn 3d": 54, "O 2p": 36, "Ga 4p": 3, "Ga 4s": 2, "the rest": 7}, "shares_of_the_highest_filled_state_percent": {"O 2p": 56, "Mn 3d": 40, "Ga 4p": 1, "the rest": 3}, "shares_of_the_lowest_empty_state_percent": {"Mn 3d": 53, "O 2p": 32, "Ga 4s": 4, "Ga 4p": 3, "the rest": 8}}, "structure": {"cell": {"a": 5.77, "c": 8.703}, "sites": [["Mg", "4a", 0, 0.2451, 0], ["Mn", "4b", 0.5, 0.2436, 0], ["Ga", "4c", 0.2568, 0.2568, 0.375], ["O", "8d", 0.0077, 0.2583, 0.752], ["O", "8d", 0.2587, 0.4802, 0.0008]], "relaxed_in": "r²SCAN+U (U = 1.7 eV on Mn)", "starting_structure": "a calculated one from the Open Quantum Materials Database"}, "ground_state": {"method": "r²SCAN+U", "program": "our DFT code", "energy_above_hull_meV_per_atom": 10, "magnetic_order": "antiferromagnetic"}, "notes_on_the_results": {"notes": ["The remaining notes are on the crystal's structure and ground state.", "In rougher runs, whose k-points may differ, another magnetic order has nearly the lowest one's energy, and a gap in r²SCAN+U that is about 0.5 eV narrower.", "The electrons with a U may settle in several states, and this is the lowest that a search found in this cell."]}, "run_times": {"this_property": ["Our DFT code, r²SCAN+U single point with density of states (56 atoms, 3×3×3 k-mesh, 7×7×7 k-mesh for the density of states, spin-polarised): 8.0 min on 16 vCPUs (AMD EPYC)."]}}